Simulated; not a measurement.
{"formula": "Gd2Ge2O7", "space_group": "Fd-3m", "property": "a calculation that gave no result", "of": {"calculation": "magnetocrystalline anisotropy", "settings": {"functional": "r2SCAN", "self-consistent": true}}, "method": {"name": "magnetocrystalline anisotropy, for the crystal as relaxed in r²SCAN", "program": "dft"}, "notes": ["The remaining notes are on the crystal's structure and ground state.", "The gap in r²SCAN is typically 20 to 30% too narrow, by our tests.", "r²SCAN can choose the wrong magnetic order, or give one to a crystal that really has none."], "caution": "The crystal's structure or ground state is in some doubt; see the notes after the results.", "structure": {"origin_choice": 2, "cell": {"a": 10.005}, "sites": [["Gd", "16c", 0, 0, 0], ["Ge", "16d", 0.5, 0.5, 0.5], ["O", "8a", 0.125, 0.125, 0.125], ["O", "48f", 0.4252, 0.125, 0.125]], "relaxed_in": "r²SCAN", "starting_structure": "a guess, made by putting other elements into another crystal's structure, and relaxing or resizing it with learned potentials"}, "ground_state": {"method": "r²SCAN", "program": "dft", "energy_above_hull_meV_per_atom": 10, "magnetic_order": "antiferromagnetic"}, "notes_on_the_results": {"notes": ["The anisotropy is not settled, since the spins' response to spin–orbit coupling comes out unstable. An unstable response may be the method's fault, or the calculated collinear order may be no minimum.", "The remaining notes are on the crystal's structure and ground state.", "The crystal lies 10 meV per atom above another structure of this formula, one from OQMD in space group P4_12_12."]}, "run_times": {"this_calculation": ["r²SCAN single point with force-theorem magnetic anisotropy, stopped by an error, 3 runs (22 atoms, 4×4×4 k-mesh, spin-polarised): 47 to 61 s each on 16 vCPUs (AMD EPYC), summing to 2.6 min."]}}